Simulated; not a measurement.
{"formula": "AgCd2GaS4", "space_group": "I-42m", "property": "point defect", "of": {"defect": "In on Cd's site"}, "method": {"name": "DD-RSH-CAM supercell at one k-point, with the atoms held where r²SCAN left them after a search in PBEsol, and corrected for its size", "program": "VASP 6.6.1, with our DFT code for the band gap and the permittivities, and pydefect 0.10.1 for the correction", "known_error": "Seventeen donors' levels were 0.19 eV from measured ones on average, but the six deeper than 0.1 eV were 0.4 off and the worst 1.7."}, "notes": ["Charges from +1 to −1 were calculated, in a supercell of 48 atoms whose images lie 10.7 Å apart. There, at one mean-value k-point, away from Γ, VASP relaxed eight defect structures with PBEsol, and then, with r²SCAN, the best at each charge that the defect held. A relaxation stops, often at its first step in the second functional, once it is predicted to gain under 4 meV more in the first or 8 meV in the second, and that gain is counted. One that runs out of steps may have up to 50 meV left. The size correction (after Kumagai and Oba) uses a static permittivity of 9.0 to 9.2 by axis.", "Only the nearest neighbours are listed, so longer bonds may be left out.", "A shallow level's depth isn't the hybrid's own, since the model takes its mass and permittivity from the study in r²SCAN.", "The remaining notes are on the crystal's structure and ground state.", "r²SCAN puts Cu's and Ag's filled d levels too high, so such a compound's gap is typically 0.6 to 1.1 eV too narrow, and can close."], "caution": "Some of these results are doubtful; see the notes after them.", "structure": {"cell": {"a": 5.829, "c": 11.036}, "sites": [["Ag", "2a", 0, 0, 0], ["Cd", "4d", 0, 0.5, 0.25], ["Ga", "2b", 0, 0, 0.5], ["S", "8i", 0.2292, 0.2292, 0.3834]], "relaxed_in": "r²SCAN", "starting_structure": "a calculated one from the Alexandria database"}, "values": {"host_band_gap_eV": 2.69, "stable_charges": [1, 0], "transition_levels": [{"charges": "+1/0", "above_valence_band_eV": 2.66, "below_conduction_band_eV": 0.03, "kind": "shallow donor"}]}, "ground_state": {"method": "r²SCAN", "program": "our DFT code", "energy_above_hull_meV_per_atom": 1, "magnetic_order": "none"}, "notes_on_the_results": {"notes": ["VASP then ran DD-RSH-CAM on three of the defect's structures and on the perfect cell, with the atoms held. Those are the states that were stable in r²SCAN or might become so, and the hybrid hasn't tested any other charge. The valence-band top is the perfect cell's highest level, moved by r²SCAN's step from its k-point to the true top, and the gap of 2.7 eV is DD-RSH-CAM's by our DFT code. DD-RSH-CAM's share of exact exchange falls from 100% at short range to 17% at long range, which is the inverse of the crystal's electronic permittivity, and is half way between at 0.4 Å.", "As the Fermi level rises through the gap, the defect's charge goes from +1 to 0. (+1/0) is shallow: no deeper state of its electron was found, and a hydrogen-like model with a calculated band mass of 0.18 free-electron masses binds it by roughly 0.029 eV. No negative state was found to be stable in the gap (though the crossing (+1/−1) lies only 0.38 eV inside the conduction band).", "Counting from the valence-band top, the study from r²SCAN's energies, in HSE06's gap of 2.1 eV, has (+1/0) shallow, about 0.029 eV from the conduction-band bottom by a hydrogen-like model.", "At a charge of +1, it has 4 S at 2.47 Å, where Cd had 4 S at 2.54 Å.", "Another form of this crystal is 2 meV per atom lower, so this one may be unstable to a distortion that this supercell can't hold."]}, "run_times": {"this_property": ["Our DFT code, r²SCAN DFPT permittivity and Born charges with their ground state (8 atoms, 147 k-points, further k-points of its own for the field's response): 33 s on 16 vCPUs (AMD EPYC).", "Our DFT code, RPA@r²SCAN dielectric matrix at one q-point with its ground state (8 atoms, 4 k-points, 782 empty bands, 150 eV screening cutoff): 13 s on 16 vCPUs (AMD EPYC).", "Our DFT code, DD-RSH-CAM single point (8 atoms, 75 k-points): 47 s on 16 vCPUs (AMD EPYC).", "Our DFT code, DD-RSH-CAM's screened stand-in single point with band energies (8 atoms, 75 k-points, bands at 2 k-points): 51 s on 16 vCPUs (AMD EPYC).", "Our DFT code, r²SCAN single point (8 atoms, 75 k-points): 6 s on 4 vCPUs (AMD EPYC).", "Our DFT code, HSE06 single point with band energies (8 atoms, 75 k-points, bands at 2 k-points): 48 s on 16 vCPUs (AMD EPYC).", "Our DFT code, r²SCAN single point with band energies (8 atoms, 5×5×5 k-mesh, bands at 4 k-points): 8 s on 4 vCPUs (AMD EPYC).", "Our DFT code, r²SCAN DFPT Γ-point phonons, permittivity and Born charges with their ground state (8 atoms, 147 k-points, further k-points of its own for the field's response): 43 s on 16 vCPUs (AMD EPYC).", "pydefect, finite-size charge corrections, 15 runs: 2 to 3 s each on 4 vCPUs (AMD EPYC), summing to 33 s.", "Its runs, timed or not, include those on the perfect crystal, and the semilocal search for the defect's structures."]}}